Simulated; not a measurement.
{"material": "amorphous Sb₂₈Ge₁₃Ga₆Te₅₃", "family": "selector and phase-change alloys", "design": {"base": "Te", "second": "Sb", "second_percent": 28, "third": "Ge", "third_percent": 13, "fourth": "Ga", "fourth_percent": 6}, "nominal_atomic_percent": {"Ga": 6.0, "Ge": 13.0, "Sb": 28.0, "Te": 53.0}, "method": "One cell of this glass, which learned potentials quenched from the melt and DFT then relaxed. One cell's values scatter about the glass's. The melts were cooled under a load, which was chosen to bring six trial glasses near their measured densities. So fast a quench leaves more disorder than a real glass has, and the composition may really crystallise or unmix. The cells were relaxed in r²SCAN+rVV10 at one k-point, without spin, first by VASP and then more tightly by our DFT code, which moved this cell's atoms by up to 0.06 Å. The density, the neighbours, the spectrum and HSE06's levels are our DFT code's, of the cells as it left them. The moduli, the formation energy and any dielectric constant are VASP's, of the cells as VASP had left them. A cell counts as relaxed if no force is over 0.15 eV/Å. A learned potential proposes how the ions follow a strain or a field, and directions in which it slides are pinned. That can leave one cell's modulus a fifth too high. The moduli are Voigt's averages, an upper bound. Neighbours are counted within 0.4 Å of the sum of their covalent radii but not across four-membered rings, and their means are over the atoms. The mean bond length averages each kind of bond's median. The formation energy is from the elements' crystals and molecules, whose runs had their own cutoff and k-meshes, with no correction. The electrons' responses are plain r²SCAN's. The spectrum is our DFT code's, of independent electrons on a 2×2×2 mesh, with the empty bands raised by HSE06's shift. Tauc's line is fitted where α is 100,000 to 400,000 per cm. The index is at 1550 nm, from that spectrum alone. The index leaves out the defects' absorption, below the Tauc gap or under 0.25 eV in r²SCAN. A nearly gapless cell's index can be a fifth from the others'. In plain r²SCAN this cell's gap is 0.28 eV at Γ, but it has none on the spectrum's mesh, so a gap at Γ overstates its band gap.", "check_against_measurements": {"summary": "Against measurements on chalcogenide films and glasses, this method's mean error, and its root-mean-square error in a change, were: density 3% low and 4% (32 cases, and 1 with no value); Young's modulus 14% low and 20% (32 cases); index 7% high and 11% (18 cases); dielectric constant κ 4% high and 24% (8 cases, and 2 with no value); Tauc gap 22% low and 29% (27 cases). Over amorphous materials of all sorts, they were 1% high and 2% for 50 bond lengths, and 1% high and 13% for 53 coordination numbers. Between like materials the Tauc gap did no better than predicting no change. There were too few cases to judge dielectric constant κ. No formation energy or thermal conductivity was compared. The check didn't have our DFT code's relaxation, spectra and levels, so the errors with those are untested.", "properties": {"density": {"bar": "met", "least_change_taken_as_resolved": "10%"}, "Young's modulus": {"bar": "missed, with an error in a change of 20%, against a bar of 13% and 44% for predicting no change", "least_change_taken_as_resolved": "22%"}, "refractive index": {"bar": "missed, with an error in a change of 11%, against a bar of 3.5% and 22% for predicting no change", "least_change_taken_as_resolved": "13%"}, "mean bond length": {"bar": "missed, with an error in a change of 2.7% among films, against a bar of 2% and 22% for predicting no change", "least_change_taken_as_resolved": "4%"}, "mean coordination number": {"bar": "missed, with an error in a change of 13% (15% among films), against a bar of 10% and 69% for predicting no change", "least_change_taken_as_resolved": "17%"}}, "failed": {"Tauc gap, between like materials": "an error in a change of 29%, against a bar of 9% and 24% for predicting no change"}}, "atoms_in_the_cell": {"Ga": 6, "Ge": 13, "Sb": 28, "Te": 53}, "density_g_per_cm3": 5.795, "youngs_modulus_gpa": null, "mean_coordination": 2.8, "mean_bond_length_angstrom": 2.809, "formation_energy_ev_per_atom": -0.014, "refractive_index": 4.787, "tauc_gap_ev": 0.504, "bulk_modulus_gpa": null, "shear_modulus_gpa": null, "hse06_gap_between_levels_at_gamma_ev": 0.372, "failures": ["It gave no response to a field. As VASP had left it, its gap in r²SCAN is under 0.25 eV, which is too narrow for a finite field."], "structure_from_the_learned_potential": {"cubic_cell_side_angstrom": 14.76, "positions_angstrom": {"Ga": [[3.199, 14.116, 6.773], [6.582, 9.515, 7.211], [0.793, 10.248, 1.867], [0.395, 7.347, 8.147], [10.99, 3.107, 13.477], [1.303, 6.332, 2.811]], "Ge": [[1.594, 10.707, 7.198], [8.238, 2.228, 6.903], [8.755, 1.198, 10.845], [1.186, 4.145, 12.201], [4.352, 13.528, 13.575], [8.537, 12.894, 6.645], [1.968, 3.56, 8.104], [4.434, 9.426, 14.386], [12.344, 7.218, 10.268], [10.6, 3.941, 9.454], [11.719, 6.286, 6.385], [12.002, 1.3, 6.774], [11.98, 8.6, 1.817]], "Sb": [[9.031, 9.197, 13.418], [4.578, 6.611, 6.744], [3.014, 1.046, 10.811], [3.262, 2.711, 4.156], [4.38, 11.921, 10.276], [10.919, 2.927, 2.688], [7.54, 11.516, 12.426], [14.24, 3.765, 4.716], [8.828, 10.375, 3.451], [7.046, 5.921, 13.988], [2.934, 0.791, 14.755], [12.354, 4.621, 0.63], [10.959, 11.734, 9.812], [1.826, 4.542, 0.89], [0.633, 14.737, 13.095], [14.097, 0.008, 8.472], [6.687, 2.33, 2.897], [9.005, 14.021, 0.756], [1.315, 7.909, 11.758], [4.9, 6.089, 12.074], [12.093, 10.029, 7.61], [8.035, 7.17, 11.52], [12.899, 11.6, 13.872], [0.248, 13.445, 4.309], [5.5, 7.173, 3.956], [6.581, 13.6, 4.81], [14.288, 13.611, 0.772], [8.025, 5.828, 4.726]], "Te": [[0.848, 2.345, 2.571], [3.978, 2.749, 13.026], [7.916, 3.456, 9.322], [0.512, 8.569, 5.878], [7.265, 7.005, 7.619], [8.543, 4.513, 2.083], [4.46, 4.502, 1.979], [6.214, 9.928, 4.614], [6.663, 8.281, 0.785], [11.274, 0.921, 0.527], [14.364, 9.28, 14.508], [10.471, 11.697, 5.347], [6.15, 3.686, 5.601], [6.149, 12.018, 0.107], [4.354, 2.739, 9.048], [13.357, 13.054, 10.688], [1.489, 1.32, 6.288], [12.475, 0.484, 4.315], [2.985, 6.945, 13.985], [14.007, 6.15, 12.438], [5.235, 8.925, 11.745], [1.918, 5.224, 5.178], [13.436, 6.141, 3.306], [6.937, 1.146, 0.036], [2.875, 12.076, 5.148], [10.198, 8.048, 4.027], [10.505, 3.697, 6.03], [13.473, 5.289, 8.203], [10.686, 6.882, 0.206], [11.414, 1.854, 11.086], [10.756, 10.946, 0.88], [8.223, 2.91, 13.062], [14.26, 9.375, 9.606], [2.211, 13.369, 9.094], [0.457, 2.551, 10.119], [7.776, 11.307, 8.65], [2.663, 11.77, 12.577], [2.35, 6.26, 9.608], [10.013, 14.634, 8.03], [11.347, 9.564, 11.715], [5.652, 0.199, 7.102], [10.372, 7.835, 8.242], [4.53, 0.147, 2.943], [10.42, 5.533, 11.654], [14.348, 2.513, 13.716], [2.634, 8.577, 2.613], [5.636, 14.295, 11.348], [4.072, 9.206, 7.871], [13.7, 11.053, 3.498], [9.645, 13.418, 12.773], [8.71, 0.556, 3.95], [2.047, 12.482, 1.321], [13.963, 12.499, 6.792]]}}, "structure_relaxed_by_dft": {"cubic_cell_side_angstrom": 14.896, "positions_angstrom": {"Ga": [[3.231, 14.272, 6.88], [6.702, 9.405, 7.318], [0.941, 10.378, 1.971], [0.319, 7.599, 8.078], [10.941, 2.959, 13.687], [1.319, 6.429, 2.863]], "Ge": [[1.915, 10.788, 7.283], [8.243, 1.986, 7.074], [8.894, 0.979, 11.151], [1.046, 4.192, 12.513], [4.418, 13.672, 13.696], [8.553, 12.8, 6.752], [1.882, 3.941, 8.372], [4.448, 9.49, 14.496], [12.268, 7.28, 10.267], [10.549, 3.785, 9.543], [11.552, 6.26, 6.26], [11.99, 0.983, 6.875], [12.096, 8.563, 1.712]], "Sb": [[9.253, 9.345, 13.434], [4.772, 6.445, 6.765], [2.981, 1.287, 10.898], [3.205, 2.755, 4.265], [4.363, 12.187, 10.299], [11.074, 3.215, 2.572], [7.663, 11.686, 12.545], [14.358, 4.06, 5.026], [8.96, 10.495, 3.413], [7.045, 6.088, 13.927], [2.964, 0.79, 14.892], [12.372, 4.671, 0.334], [11.045, 11.885, 9.785], [1.904, 4.58, 0.987], [0.775, 14.852, 13.21], [14.149, 0.156, 8.505], [6.723, 2.296, 2.932], [8.947, 14.123, 0.879], [1.107, 8.063, 11.895], [4.886, 6.343, 12.067], [12.314, 10.221, 7.621], [8.094, 7.433, 11.545], [13.211, 11.62, 13.969], [0.263, 13.789, 4.476], [5.685, 7.15, 4.019], [6.54, 13.646, 4.967], [14.552, 13.623, 0.761], [8.166, 5.741, 4.804]], "Te": [[0.854, 2.48, 2.683], [3.902, 2.825, 13.208], [7.922, 3.208, 9.465], [0.605, 8.914, 5.849], [7.417, 6.881, 7.729], [8.668, 4.58, 2.06], [4.558, 4.545, 2.014], [6.433, 9.892, 4.725], [6.724, 8.334, 0.691], [11.232, 0.952, 0.707], [14.7, 9.381, 14.685], [10.574, 11.839, 5.341], [6.36, 3.583, 5.679], [6.235, 12.084, 0.059], [4.292, 3.012, 9.131], [13.329, 13.339, 10.666], [1.54, 1.344, 6.351], [12.641, 0.482, 4.407], [2.969, 7.058, 14.031], [14.012, 6.218, 12.5], [5.344, 9.138, 11.852], [1.975, 5.36, 5.273], [13.581, 6.293, 3.458], [6.902, 1.048, 0.062], [3.0, 12.223, 5.245], [10.281, 8.119, 3.838], [10.671, 3.34, 6.418], [13.597, 5.483, 7.849], [10.657, 6.923, 0.063], [11.512, 1.816, 11.333], [11.016, 10.972, 0.816], [8.249, 2.785, 13.218], [14.37, 9.563, 9.638], [2.208, 13.588, 9.208], [0.402, 2.724, 10.294], [7.926, 11.166, 8.767], [2.737, 11.908, 12.667], [2.175, 6.468, 9.645], [10.063, 14.45, 8.232], [11.532, 9.615, 11.705], [5.729, 0.046, 7.326], [10.513, 8.027, 8.094], [4.609, 0.223, 3.113], [10.382, 5.663, 11.575], [14.429, 2.443, 13.967], [2.736, 8.64, 2.673], [5.648, 14.475, 11.438], [4.163, 9.055, 7.891], [13.879, 11.355, 3.384], [9.795, 13.547, 13.007], [8.67, 0.41, 4.018], [2.198, 12.555, 1.276], [14.21, 12.732, 6.91]]}}, "structure_as_vasp_had_left_it": {"cubic_cell_side_angstrom": 14.899, "positions_angstrom": {"Ga": [[3.249, 14.283, 6.893], [6.705, 9.423, 7.321], [0.933, 10.371, 1.975], [0.32, 7.602, 8.085], [10.938, 2.973, 13.676], [1.327, 6.434, 2.86]], "Ge": [[1.909, 10.805, 7.294], [8.235, 1.992, 7.055], [8.892, 0.968, 11.141], [1.05, 4.188, 12.532], [4.41, 13.665, 13.713], [8.558, 12.809, 6.742], [1.9, 3.946, 8.376], [4.457, 9.496, 14.519], [12.277, 7.283, 10.258], [10.557, 3.773, 9.53], [11.583, 6.26, 6.254], [12.006, 1.02, 6.875], [12.09, 8.555, 1.727]], "Sb": [[9.242, 9.329, 13.452], [4.771, 6.457, 6.774], [2.969, 1.272, 10.915], [3.221, 2.77, 4.25], [4.377, 12.176, 10.309], [11.053, 3.162, 2.577], [7.651, 11.67, 12.548], [14.368, 4.036, 4.994], [8.962, 10.498, 3.408], [7.043, 6.068, 13.946], [2.943, 0.773, 0.014], [12.386, 4.653, 0.358], [11.045, 11.908, 9.78], [1.908, 4.596, 0.965], [0.765, 14.835, 13.206], [14.17, 0.172, 8.512], [6.734, 2.315, 2.913], [8.943, 14.113, 0.88], [1.09, 8.069, 11.913], [4.883, 6.326, 12.076], [12.324, 10.239, 7.612], [8.082, 7.415, 11.55], [13.197, 11.606, 13.966], [0.304, 13.821, 4.477], [5.677, 7.171, 4.018], [6.533, 13.659, 4.95], [14.537, 13.605, 0.774], [8.165, 5.757, 4.805]], "Te": [[0.852, 2.48, 2.669], [3.884, 2.818, 13.228], [7.923, 3.205, 9.454], [0.608, 8.918, 5.852], [7.432, 6.895, 7.717], [8.661, 4.578, 2.05], [4.567, 4.561, 2.007], [6.423, 9.918, 4.725], [6.745, 8.334, 0.703], [11.235, 0.932, 0.678], [14.676, 9.354, 14.708], [10.593, 11.847, 5.333], [6.333, 3.592, 5.67], [6.234, 12.077, 0.073], [4.304, 3.008, 9.159], [13.35, 13.342, 10.669], [1.562, 1.359, 6.361], [12.676, 0.521, 4.403], [2.964, 7.062, 14.046], [14.001, 6.209, 12.511], [5.345, 9.127, 11.865], [1.978, 5.362, 5.273], [13.589, 6.299, 3.448], [6.895, 1.046, 0.059], [3.013, 12.236, 5.249], [10.266, 8.11, 3.86], [10.671, 3.379, 6.393], [13.608, 5.479, 7.871], [10.66, 6.907, 0.073], [11.516, 1.803, 11.331], [10.997, 10.972, 0.819], [8.24, 2.788, 13.209], [14.375, 9.569, 9.646], [2.214, 13.581, 9.214], [0.403, 2.729, 10.295], [7.946, 11.175, 8.775], [2.734, 11.894, 12.677], [2.179, 6.476, 9.659], [10.072, 14.472, 8.224], [11.51, 9.624, 11.697], [5.754, 0.039, 7.34], [10.527, 8.037, 8.085], [4.604, 0.225, 3.102], [10.387, 5.648, 11.562], [14.419, 2.427, 13.963], [2.743, 8.651, 2.689], [5.646, 14.478, 11.457], [4.167, 9.075, 7.914], [13.885, 11.395, 3.374], [9.787, 13.54, 13.002], [8.682, 0.416, 4.007], [2.196, 12.544, 1.27], [14.218, 12.75, 6.902]]}}, "notes_on_the_results": {"why_null": "Values of youngs_modulus_gpa, bulk_modulus_gpa and shear_modulus_gpa that aren't known to be sound are left out."}, "run_times": ["melt and quench on a learned NEP in LAMMPS, and an anneal on PET-MAD-S 1.6, 6 runs (100 atoms): 979 to 1,253 s each on 4 vCPUs (AMD EPYC).", "r²SCAN+rVV10 relaxation in our DFT code, 6 runs (100 atoms): 136 to 296 s each on 8 vCPUs (AMD EPYC, Intel Xeon).", "r²SCAN optical spectrum and HSE06 levels in our DFT code, 6 runs (100 atoms): 119 to 188 s each on 16 vCPUs (AMD EPYC)."]}